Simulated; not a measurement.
{"formula": "AgFeO3", "space_group": "R-3", "property": "plasma frequency and Fermi velocity", "method": {"name": "r²SCAN+U (U = 2.5 eV on Fe)", "program": "The DFT code and BoltzTraP2 26.3.1", "known_error": "In our tests on 28 metals, its plasma frequencies missed the measured ones by 13% in the median and were mostly too high, most of all in the magnets Fe and FeSn, at 1.7 and 2.6 times the measured."}, "notes": ["BoltzTraP2 interpolated the bands from 16144 irreducible k-points. The sums over the Fermi surface are at 300 K, without spin–orbit coupling. The plasma frequency is Drude's, unscreened. All electrons are taken to have one mean free path λ, which isn't calculated. Correlations that make electrons heavier are left out.", "These figures depend on the U, and this method can leave a real Mott insulator metallic.", "These are the figures of the magnetic order that is given, and can change much with that order.", "The remaining notes are on the crystal's structure and ground state.", "r²SCAN+U can choose the wrong magnetic order, or give one to a crystal that really has none."], "caution": "Some of these results are doubtful; see the notes after them.", "values": {"plasma_frequency_eV": 1.14, "rms_fermi_velocity_1e5_m_per_s": 2.11, "resistivity_times_mean_free_path_1e-16_ohm_m2": 88.0, "lowest_plasma_frequency_eV": 0.9, "highest_plasma_frequency_eV": 1.24, "resistivity_times_mean_free_path_along_best_axis_1e-16_ohm_m2": 75.3, "resistivity_times_mean_free_path_along_worst_axis_1e-16_ohm_m2": 133, "spin_polarisation_of_current_percent": 100}, "structure": {"cell": {"a": 5.177, "c": 14.594}, "sites": [["Ag", "6c", 0, 0, 0.1477], ["Fe", "6c", 0, 0, 0.3473], ["O", "18f", 0.0161, 0.3772, 0.9245]], "relaxed_in": "r²SCAN+U (U = 2.5 eV on Fe)", "starting_structure": "a calculated one from the Open Quantum Materials Database"}, "ground_state": {"method": "r²SCAN+U", "program": "dft", "energy_above_hull_meV_per_atom": 131, "magnetic_order": "ferrimagnetic"}, "notes_on_the_results": {"notes": ["The plasma frequency is 1.24 eV in the ab plane and 0.90 along c, with a root mean square of 1.14.", "The resistivity times λ is 75.3 × 10⁻¹⁶ Ω m² in the ab plane and 133 along c, with a harmonic mean of 88.0.", "The mean plasma frequency is 1.14 eV for the majority spin and 0.00 eV for the minority spin, which add in squares. In these sums the two spins have 0.13 and 0.00 states per eV and atom. With one relaxation time, the current's spin polarisation is 100%, in favour of the majority spin.", "In this method it has few carriers, whose number rests on a slight overlap of the bands, so these figures are only rough.", "The remaining notes are on the crystal's structure and ground state.", "The gap depends on the magnetic order: on the k-points of the final runs in r²SCAN+U, an order with opposed spins at +14.1 meV per Ag or Fe atom has a gap of about 0.4 eV, where the given order has none.", "The crystal comes out as a metal with its U, which suits insulators: a U favours moments, and an order of charges or orbitals that would open a gap can be missed."]}, "run_times": {"this_property": ["r²SCAN+U single point with band energies, 52 runs (10 atoms, 800 k-points, spin-polarised): from 17 s (bands at 125 k-points) to 37 s (bands at 320 k-points) on 16 vCPUs, summing to 23 min.", "BoltzTraP2, band interpolation and Boltzmann transport, 4 runs (10 atoms, 5 bands): from 3 s (125 irreducible k-points) to 45 s (2,613 irreducible k-points) on 4 vCPUs (AMD EPYC), summing to 61 s.", "BoltzTraP2, band interpolation and Boltzmann transport, 2 runs (10 atoms, 6 bands): 3.9 min (7,790 irreducible k-points) and 16 min (16,144 irreducible k-points) on 32 vCPUs (AMD EPYC).", "Together these used 17 vCPU-hours."]}}